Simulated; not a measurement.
{"formula": "AgZnCo4Se8", "space_group": "F-43m", "property": "relaxed structure and formation energy", "method": {"name": "r²SCAN", "program": "dft", "known_error": "On compounds other than oxides and halides in our tests, it missed measured formation enthalpies by 0.06 eV per atom and volumes by 1.6% on average. Its competing phases and elements may have used any of our builds. Put on one zero, their energies agreed within 0.13 meV per atom in nine of ten, but about one magnetic run in fifty ended in another state."}, "notes": ["A learned potential took the relaxation's first steps, and DFT finished it. No distortion of lower symmetry was looked for, except any that an order of spins or orbitals brings, so the crystal may be unstable against one.", "The hull is built from a list of measured and predicted phases of these elements, in the same method. Most of those were relaxed by a learned potential and then loosely by DFT, which in a few left the potential's cell as it was.", "In our tests the cohesive energies of 22 transition metals missed by 0.4 eV per atom on average, and a compound carries its elements' errors in proportion.", "The states at the Fermi level are averaged over about 0.1 eV.", "A label such as Se1 counts that element's sites, in the structure's order.", "Our list of phases has no other structure of this formula, so none was compared."], "values": {"formation_energy_eV_per_atom": -0.371, "energy_above_hull_meV_per_atom": 17, "cohesive_energy_eV_per_atom": 3.48, "band_gap_eV": 0.0, "states_at_fermi_level_per_eV_per_atom": 0.39, "unenhanced_sommerfeld_coefficient_mJ_per_K2_per_mol_of_atoms": 0.93, "density_g_per_cm3": 6.57, "volume_Å3_per_atom": 18.8, "magnetic_order": "none", "dimensions_of_bonding": 3, "is_polar": false, "nearest_neighbours_Å": {"Co–Se": 2.36, "Zn–Se": 2.45, "Ag–Se": 2.52}, "neighbours": {"Ag": "4 Se at 2.52 Å [AgSe₄ tetrahedron]", "Zn": "4 Se at 2.45 Å [ZnSe₄ tetrahedron]", "Co": "6 Se (3 at 2.36 and 3 at 2.42 Å) [CoSe₆ octahedron, angles 81 to 98°]", "Se1": "3 Co at 2.42 Å and 1 Zn at 2.45 Å", "Se2": "3 Co at 2.36 Å and 1 Ag at 2.52 Å"}, "shortest_distances_of_other_pairs_Å": {"Co–Co": 3.57}, "lowest_mixture_of_other_formulas": [{"formula": "Co3Se4", "space_group": "Fd-3m", "share_of_atoms": 0.375, "formation_energy_eV_per_atom": -0.339, "structure_is_from": "the Materials Project"}, {"formula": "CoSe2", "space_group": "Pnnm", "share_of_atoms": 0.375, "formation_energy_eV_per_atom": -0.335, "structure_is_from": "the Materials Project"}, {"formula": "ZnSe", "space_group": "F-43m", "share_of_atoms": 0.143, "formation_energy_eV_per_atom": -0.851, "structure_is_from": "the Materials Project"}, {"formula": "Ag2Se", "space_group": "P2_12_12_1", "share_of_atoms": 0.107, "formation_energy_eV_per_atom": -0.132, "structure_is_from": "the Materials Project"}], "energy_above_that_mixture_meV_per_atom": 17}, "structure": {"cell": {"a": 10.173}, "sites": [["Ag", "4a", 0, 0, 0], ["Zn", "4c", 0.25, 0.25, 0.25], ["Co", "16e", 0.626, 0.626, 0.626], ["Se", "16e", 0.3892, 0.3892, 0.3892], ["Se", "16e", 0.8573, 0.8573, 0.8573]], "relaxed_in": "r²SCAN", "before_relaxation": {"source": "a calculated one, made by putting other elements into a structure from the Materials Project or the Crystallography Open Database and relaxing it with the learned potential PET-OMat", "space_group": "F-43m", "cell": {"a": 10.257}, "sites": [["Ag", "4a", 0, 0, 0], ["Zn", "4c", 0.25, 0.25, 0.25], ["Co", "16e", 0.6263, 0.6263, 0.6263], ["Se", "16e", 0.3905, 0.3905, 0.3905], ["Se", "16e", 0.8562, 0.8562, 0.8562]]}}, "notes_on_the_results": {"notes": ["Through its 4 Se, Ag shares corners with 12 Co. Through its 4 Se, Zn shares corners with 12 Co. Through its 6 Se, Co shares edges with 6 Co, and corners with 3 Ag and 3 Zn.", "The formation energy is relative to fcc Ag, hcp Zn, ferromagnetic fcc Co (lower in r²SCAN than its usual form) and trigonal Se.", "No lower state came from starting with parallel or opposed spins.", "Its Fermi level lies about 0.2 eV below a gap of about 0.4 eV, with 1 hole between them for every 14 atoms."]}, "run_times": {"relaxation_and_ground_state": ["The learned potential PET-OMat, first guess at the structure, which DFT may not use (14 atoms): 8 s on 4 vCPUs (Intel Xeon).", "r²SCAN single point, 6 runs (14 atoms): from 20 s (6×6×6 k-mesh, light settings) to 39 s (6×6×6 k-mesh, spin-polarised, light settings) on 4 vCPUs (Intel Xeon), summing to 3.0 min.", "r²SCAN single point, 8 runs (spin-polarised, light settings): from 23 s to 52 s (both of those: 28 atoms, 108 k-points) on 16 vCPUs (AMD EPYC), summing to 4.6 min.", "r²SCAN relaxation (14 atoms, 6×6×6 k-mesh, 5 steps): 10 s on 16 vCPUs (AMD EPYC).", "r²SCAN single point with band energies (14 atoms, 6×6×6 k-mesh, bands at 47 k-points): 10 s on 16 vCPUs (AMD EPYC).", "Together these used 91 vCPU-minutes."]}}